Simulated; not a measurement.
{"fragment": "AlI", "formula": "AlI", "covered_by": "P*, 8 in the cell, or 7.9 a nm²", "face": "RhAl(110)", "about": "Part of a network of reactions for the thermal atomic layer deposition of RhAl on itself. The slab was cut from the crystal at rev-vdW-DF2's lattice (a = 2.990 Å), and is 6.4 Å thick, with its lowest 50% of atoms held and Al and Rh outermost. In rev-vdW-DF2 it had the lowest surface energy of 8 endings of 5 low-index faces that aren't polar, each in its smallest cell, at chemical potentials midway between those of the film's equilibria with its two neighbouring solids. In rev-vdW-DF2's tests of this slab with Cl, CO and an adatom, a finer k-mesh than the energies' moved an energy of adsorption by up to 0.04 eV (2.3%), a wider cell (where the site was the same) by 0.009 eV (0.5%), and more held layers by 0.06 eV (3.7%), where the percentages are of those energies' mean size.", "method": "Plane-wave PAW DFT in our DFT code. rev-vdW-DF2 made the structures and vibrations, from starts that learned potentials proposed, and r²SCAN+rVV10, optB88-vdW and RPBE are single points on those structures. optB88-vdW is close kin to rev-vdW-DF2, so their agreement shows little. RPBE has no dispersion, so it binds large fragments too weakly, to the slab and to each other. A star marks what is adsorbed. Energies are electronic, with no zero-point energy unless they say so. PET-MAD ran with D3 dispersion. The slab is Al32Rh32, with its lowest 32 atoms held, in a cell of 1.01 nm² by 22.5 Å, with a dipole correction. Its k-mesh is 2×2 shifted for structures and 3×3 for energies, which are extrapolated from a Gaussian smearing of 0.2 eV. Each energy had a search for lower electronic states. rev-vdW-DF2's also tested for a magnet, and the other methods have spin only where it found one. In a bond or a structure the slab's atoms are marked (s) and the layer's (l), and z is from the slab's highest atom under the layer alone. Atoms count as bonded within 1.22 times the sum of their covalent radii plus 0.1 Å, and hollows of different stacking aren't told apart. Wavenumbers are with the slab held still, so by the reduced mass the stretch of a bond to one of its atoms is too low, by up to about half where that atom is much the lighter. The layer is held still too, so the stretch of a heavy atom's bond to one of its light atoms can be several times too low. The layer serves as the surface. Its atoms stay near their places in the lowest arrangement found in which all touch the slab, and none of the slab's moves by over about 1.8 Å. Each energy is taken against that layer alone. Whatever the equation names is added to the whole layer. Whether such a layer would form, or last at a process's temperature, isn't tested here.", "the_layer_alone_in_rev-vdW-DF2": {"copies_by_their_bonds": {"P to 2 Al and 1 Rh": 4, "P to 1 Al and 1 Rh": 4}, "contacts_of_bonding_length_between_copies": {"P–P": 8}}, "known_errors": ["Against 9 binding energies of H, O and small molecules on Ru, Rh and Ir, derived from measurements, the mean absolute error was 0.33 eV (29% of the mean size) in rev-vdW-DF2, 0.49 (43%) in r²SCAN+rVV10, 0.33 (29%) in optB88-vdW and 0.29 (25%) in RPBE. In rev-vdW-DF2, all of them were too strong. RPBE's error is mostly that of NH₃ and two alkanes, which it binds too weakly or not at all. In rev-vdW-DF2, 7 differences between them of over 0.2 eV (0.61 on average) were 25% off, and 100% had the right sign. So rev-vdW-DF2 missed our pass mark (0.2 eV and 25%, with differences under 50% off and 85% right in sign). Trends between faces are barely tested. No measured case had a halogen, a precursor or a large ligand, or was on Mo or a compound.", "In all 26 whole reactions that were checked against tabulated enthalpies (of metal halides, carbonyls and RuO₄), all four methods put the way from the gaseous precursor to the film too far uphill, by a mean 1.6 to 1.9 eV a molecule (47% to 57% of the mean size). Their spread doesn't show this error, and how it's shared among the steps is unknown.", "That check is of clean faces. Among spectators only two values were checked, water's binding among O on Ru and CO's barrier to burning among O on Rh (with 0.44 of a layer, against the measured 0.5), and the mean absolute error was 0.18 eV (20% of the mean size) in rev-vdW-DF2, 0.33 (37%) in r²SCAN+rVV10, 0.18 (21%) in optB88-vdW and 0.27 (30%) in RPBE. These are too few for a pass.", "A lower arrangement may exist. A fragment that is no step's reactant has seldom had such a start.", "Of 161 random states and tops on covered faces, a search twice as long from another seed found one lower by over 0.1 eV for 29 (18%), by 1.12 eV at most, and only a higher one for 25. It found one for 1 of the 2 that had none.", "In 14 random cases with no spin in the narrower cells, VASP's r²SCAN+rVV10 gave the saddles' heights over their two ends within 0.008 eV of this program's on average (1.0% of their mean size), and 0.04 eV at worst."], "search": "The learned potential PET-MAD relaxed 40 starts, and then 16 changes to the lowest. Another learned potential relaxed the lowest again, with more starts. DFT relaxed 2 of the proposed structures.", "reaction": "AlI(g) → AlI*", "its_energy_eV": {"covered": {"rev-vdW-DF2": -2.34, "r²SCAN+rVV10": -2.77, "optB88-vdW": -2.28, "RPBE": -1.6, "range": "1.17 eV, 52% of their mean size (0.49 eV without RPBE)", "signs": "agree"}, "clean": {"rev-vdW-DF2": -3.1, "r²SCAN+rVV10": -3.62, "optB88-vdW": -3.04, "RPBE": -2.69}}, "rise_from_the_clean_face_eV": {"rev-vdW-DF2": 0.77, "r²SCAN+rVV10": 0.86, "optB88-vdW": 0.76, "RPBE": 1.09, "range": "0.33 eV, 38% of their mean size (0.10 eV without RPBE)", "signs": "agree"}, "in_rev-vdW-DF2": {"bonded": "Al to 2 Al and 2 P and 2 Rh", "bonded_on_the_clean_face": "Al to 2 Al and 2 Rh", "bonds_to_the_slab_Å": {"Al1–P(l)": [2.41, 2.41], "Al1–Rh(s)": [2.59, 2.59], "Al1–Al(s)": [2.86, 3.13]}, "own_bonds_Å": {"Al1–I2": 2.53}, "bader_charge_e": 1.27, "bader_charges_e": {"Al1": 1.94, "I2": -0.67}, "work_function_eV": {"the_layer_alone": 5.03, "with_it": 5.27}, "wavenumbers_cm-1": "30 40 93 229 287 372", "structure_Å": "Al1 0.00 0.00 2.03; I2 -1.55 1.09 3.70; Al(s) -1.63 1.15 -0.01; Al(s) 1.86 -1.32 -0.11; Rh(s) -0.76 -1.28 -0.09; Rh(s) 0.96 1.14 -0.09; P(l) 2.29 0.74 2.07; P(l) 0.06 -2.41 2.07"}, "notes_on_the_results": {"doubts": ["AlI* moves an atom of the slab or the layer by 1.16 Å, so it doesn't simply lie on the face as that was cut."]}, "run_times": ["a search for a fragment's layers with the learned potential PET-MAD (82 atoms): 1,605 s on 16 vCPUs (AMD EPYC).", "anneals by molecular dynamics, and relaxations with a learned potential, and not DFT (72 atoms): 125 s on one shared H100.", "relaxations with a learned potential, and not DFT, 2 runs (72 to 74 atoms): 2 to 4 s each on one shared H100.", "rev-vdW-DF2 relaxation of a slab in our DFT code, 7 runs (72 to 74 atoms): 47 to 185 s each on 16 vCPUs (AMD EPYC, Intel Xeon).", "rev-vdW-DF2 single point on a slab in our DFT code, with a search for lower electronic states, 5 runs (72 to 74 atoms): 21 to 515 s each on 16 vCPUs (AMD EPYC, Intel Xeon).", "a search for a fragment's poses with the learned potential PET-MAD (74 atoms): 134 s on 16 vCPUs (AMD EPYC).", "r²SCAN+rVV10 single point on a slab in our DFT code, with a search for lower electronic states, 3 runs (72 to 74 atoms): 81 to 107 s each on 16 vCPUs (AMD EPYC).", "optB88-vdW single point on a slab in our DFT code, with a search for lower electronic states, 3 runs (72 to 74 atoms): 30 to 87 s each on 16 vCPUs (AMD EPYC, Intel Xeon).", "RPBE single point on a slab in our DFT code, with a search for lower electronic states, 3 runs (72 to 74 atoms): 27 to 70 s each on 16 vCPUs (AMD EPYC, Intel Xeon).", "rev-vdW-DF2 force constants of an adsorbate by finite differences in our DFT code (74 atoms): 288 s on 16 vCPUs (Intel Xeon)."]}